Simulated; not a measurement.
{"formula": "Ba3YbRu2O9", "space_group": "P6_3/mmc", "property": "plasma frequency and Fermi velocity", "method": {"name": "r²SCAN", "program": "The DFT code and BoltzTraP2 26.3.1", "known_error": "In our tests on 28 metals, its plasma frequencies missed the measured ones by 13% in the median and were mostly too high, most of all in the magnets Fe and FeSn, at 1.7 and 2.6 times the measured."}, "notes": ["BoltzTraP2 interpolated the bands from 168 irreducible k-points. The sums over the Fermi surface are at 300 K, without spin–orbit coupling. The plasma frequency is Drude's, unscreened. All electrons are taken to have one mean free path λ, which isn't calculated. Correlations that make electrons heavier are left out.", "These are the figures of the magnetic order that is given, and can change much with that order.", "The remaining notes are on the crystal's structure and ground state.", "r²SCAN binds trivalent Yb too weakly, by about 0.6 eV for each Yb atom beyond its usual error, and divalent YbCl₂ by 0.4, in our tests against measurement. It also puts Yb's filled 4f levels too high, which narrows the gap of a compound of divalent Yb or closes it.", "r²SCAN can give a metal moments that are too large, or that the real one lacks, and can choose the wrong order."], "caution": "Some of these results are doubtful; see the notes after them.", "values": {"plasma_frequency_eV": 0.23, "rms_fermi_velocity_1e5_m_per_s": 0.65, "resistivity_times_mean_free_path_1e-16_ohm_m2": 715, "lowest_plasma_frequency_eV": 0.05, "highest_plasma_frequency_eV": 0.28, "resistivity_times_mean_free_path_along_best_axis_1e-16_ohm_m2": 509, "resistivity_times_mean_free_path_along_worst_axis_1e-16_ohm_m2": null, "spin_polarisation_of_current_percent": -100}, "structure": {"cell": {"a": 5.893, "c": 14.365}, "sites": [["Ba", "2b", 0, 0, 0.25], ["Ba", "4f", "1/3", "2/3", 0.0967], ["Yb", "2a", 0, 0, 0], ["Ru", "4f", "1/3", "2/3", 0.6604], ["O", "6h", 0.5116, 0.0232, 0.25], ["O", "12k", 0.1748, 0.3496, 0.5875]], "relaxed_in": "r²SCAN", "starting_structure": "a measured one from the Crystallography Open Database"}, "ground_state": {"method": "r²SCAN", "program": "dft", "energy_above_hull_meV_per_atom": 0, "magnetic_order": "ferrimagnetic", "kind_of_order_is_decided_in_this_method": false}, "notes_on_the_results": {"notes": ["The plasma frequency is 0.28 eV in the ab plane and 0.05 along c, with a root mean square of 0.23.", "The resistivity times λ is 509 × 10⁻¹⁶ Ω m² in the ab plane and 3700 along c, with a harmonic mean of 715. A product of over 999 isn't given as a value, since it is only rough, and the k-mesh's noise can make it far too low.", "The mean plasma frequency is 0.01 eV for the majority spin and 0.23 eV for the minority spin, which add in squares. In these sums the two spins have 0.00 and 0.07 states per eV and atom. With one relaxation time, the current's spin polarisation is 100%, in favour of the minority spin.", "A plasma frequency under 0.2 eV may be mostly the k-mesh's noise.", "In this method it has few carriers, whose number rests on a slight overlap of the bands, so these figures are only rough.", "The remaining notes are on the crystal's structure and ground state.", "The magnetic order is undecided, since the lowest states are too close to rank with confidence.", "With an open 4f shell on Yb, the crystal may really have a gap: in our tests r²SCAN left none in NaYbS₂, to which HSE06 gave 2.2 eV.", "The ground state leaves out spin–orbit coupling, which is strong on Ru, and can change or remove the moments, and with them the order and any gap.", "A further run with spin–orbit coupling ended with markedly other moments than the ground state's, which may or may not be the coupling's doing."]}, "run_times": {"this_property": ["r²SCAN single point with band energies, 5 runs (30 atoms, 400 k-points, spin-polarised): from 6.8 min (bands at 68 k-points) to 16 min (bands at 320 k-points) on 16 vCPUs (AMD EPYC), summing to 57 min.", "BoltzTraP2, band interpolation and Boltzmann transport, 3 runs (30 atoms, 6 bands): from 2 s (68 irreducible k-points) to 3 s (31 irreducible k-points) on 4 vCPUs (AMD EPYC), summing to 7 s.", "Together these used 15 vCPU-hours."]}}